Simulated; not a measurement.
{"material": "amorphous SiO₂/largely crystalline HfO₂ with an oxide layer of 50% Mg and 50% Nb, at 10.9×10¹⁴ cations/cm²", "family": "thinner and thicker dipole layers between amorphous silica and largely crystalline hafnia", "design": {"dopant": "Mg", "codopant": "Nb", "share": 50, "cations": 12}, "added_cations_1e14_per_cm2": {"Mg": 5.44, "Nb": 5.44}, "method": "Learned potentials made this structure. NEP89 quenched the two films, and PET-MAD relaxed them, and then, with every mass set to 25 u, melted the middle of the stack at 5000 K, held it at 3200 K for 4.5 ps, cooled it to 1400 K in 9 ps and then to 100 K, and relaxed it. r²SCAN at 500 eV (PAW, Γ point, dipole correction) then relaxed it for up to 12 steps, towards 0.12 eV/Å. Atoms tagged 0 stayed where the potentials put them, and those tagged 2 moved as one body. The undoped stacks' and crystalline oxides' values were calculated beforehand in the DFT code, with the same PAW files. A threshold shift is the vacuum step of a blank, which is the same stack with a layer of HfO₂, less this stack's. The blank's layer has as many cations as this one. What HSE06 adds to the blank is taken from a blank with eight. No cell was tested for whether bonds still join the silica to the hafnia.", "check_against_measurements": "At this dose the method failed its check. With La, Al and Y, mean shifts from the blank were 0.37 V off, where predicting no shift gives 0.29, though the three came out in the measured order. From the stack with no layer, which wasn't the check's zero, they were 0.20 V off. The measured values were interpolated or scaled from other doses, and the other elements and quantities are unchecked at this one. Measured with Mg alone, in other stacks: −0.2 V (Ritzenthaler et al., ICICDT 2015) and −0.5 V (Sato et al., VLSI Symposium 2008), both at unknown doses. No measured shift was compared for Nb.", "limits": "There is no silicon channel, gate metal or fixed charge, and the layer was put at the interface by hand. The potentials have no explicit long-range electrostatics. PET-MAD's energies favour large dipoles more than r²SCAN's do, so it probably exaggerates differences between layers. The slab's free faces can set its gap. The melt's height is fixed by an assumed volume for each oxide, which the added thickness mostly repeats.", "note": "This is one small glass. Its step scatters from glass to glass by 0.6 to 1.2 V, depending on the layer, so only the mean of many is a prediction. A state's shares are as the DFT code divides it among the atoms, and another division would give other shares.", "zero_of_the_shifts": "The blank only adds HfO₂ to HfO₂, which should shift nothing, yet its vacuum step lies 0.41 ± 0.05 V from that of the stack with no layer, for an unknown cause. So the zero of these shifts is unsure by about that much, and those from the blank were mostly more negative than the measured ones. This layer's mean shift is negative from the blank and positive from the stack with no layer, so the calculation doesn't show which way it moves a threshold.", "threshold_shift_of_all_cells_V": {"mean": -0.16, "standard_error": 0.075, "cells": 128, "mean_from_the_stack_with_no_layer": 0.25}, "r2SCAN": {"vacuum_step_hafnia_less_silica_eV": -3.168, "slab_gap_eV": 2.059, "highest_filled_state_shares": {"O": 0.94, "Si": 0.04, "Hf": 0.0, "Nb": 0.0, "Mg": 0.02}, "lowest_empty_state_shares": {"O": 0.32, "Si": 0.0, "Hf": 0.05, "Nb": 0.62, "Mg": 0.0}, "threshold_shift_V": 1.186, "largest_force_left_eV_per_angstrom": 0.271, "dopants": {"Mg": {"effective_coordination_number": 3.87, "oxygen_bond_angstrom": 2.001, "share_of_its_oxygens_on_Si": 0.44, "share_of_its_oxygens_on_Hf": 0.56}, "Nb": {"effective_coordination_number": 4.57, "oxygen_bond_angstrom": 1.907, "share_of_its_oxygens_on_Si": 0.31, "share_of_its_oxygens_on_Hf": 0.38}}, "Si_O_Si_bridges": 40, "oxygens_on_one_Si": 16, "O_O_bonds": 0}, "structure_from_the_learned_potentials": {"cell_angstrom": [10.5, 10.5, 30.0], "elements": "O O O O Si O Si O O O O O Si O O Si Si Si O Si Si O O O Si O Si O O Si O O O Si O O O O O Si Si O O Si O O O O O Si Si O O O O O O Si Si O Si O O O Si Si O O Si O O Si O O Hf Hf O O O O O O O O O Hf Hf O Hf O Hf Hf Hf Hf O O Hf O Hf O O O O O O O O Hf Hf O Hf Hf Hf O O O Hf O O O O O O Hf O Hf O O O O O O Hf Hf O O O Hf O O O O Hf Hf O O O O Nb Mg Mg O Mg Nb Nb O O O Nb O O O O Nb O O O Mg Mg O O O O Mg Nb O O", "tags": "101100001101111010111001000011101101111100010001011101000000111001010010112112121122211212111222212212111212222211222221211211111212212111122212111111111111111111111111111111111", "positions_angstrom": [[5.054, 6.302, 10.554], [8.443, 6.073, 7.871], [9.662, 5.982, 11.905], [8.949, 8.235, 13.268], [9.724, 2.888, 8.352], [2.887, 0.908, 8.057], [4.263, 3.494, 7.024], [10.034, 6.24, 5.861], [2.548, 1.949, 10.59], [0.808, 9.19, 10.156], [4.219, 4.968, 6.358], [7.606, 3.719, 9.562], [3.536, 1.777, 9.293], [8.855, 5.913, 14.419], [8.131, 7.858, 16.059], [7.697, 0.242, 5.882], [2.12, 1.235, 11.976], [8.454, 5.959, 6.238], [6.926, 1.528, 10.964], [9.628, 1.791, 12.822], [3.062, 6.906, 17.203], [3.634, 6.554, 8.219], [2.22, 6.694, 6.055], [2.493, 10.113, 11.966], [1.938, 1.7, 6.97], [7.77, 4.581, 5.647], [6.352, 8.117, 6.141], [4.83, 7.526, 5.997], [7.059, 6.709, 12.566], [5.886, 0.282, 10.782], [7.598, 5.994, 10.253], [3.028, 2.708, 6.268], [8.923, 8.806, 9.032], [8.465, 5.115, 9.214], [8.655, 2.882, 7.165], [9.255, 1.827, 9.513], [4.205, 0.22, 15.251], [2.079, 6.246, 16.131], [0.521, 1.374, 12.137], [8.103, 2.463, 10.485], [7.491, 9.409, 8.525], [9.236, 10.458, 5.438], [0.541, 7.594, 7.956], [1.99, 8.758, 11.173], [6.641, 9.567, 5.409], [3.904, 3.24, 8.617], [10.012, 4.357, 8.987], [6.693, 9.709, 9.875], [6.643, 8.289, 7.724], [3.569, 6.576, 9.873], [8.661, 6.627, 12.931], [5.35, 10.218, 12.142], [7.672, 0.173, 7.516], [3.228, 8.136, 10.364], [0.144, 10.117, 7.723], [0.609, 8.67, 5.554], [5.844, 3.1, 6.853], [0.024, 8.908, 8.804], [0.727, 7.261, 6.355], [7.322, 1.73, 5.33], [9.296, 6.747, 15.743], [0.101, 7.673, 15.294], [2.421, 5.641, 10.408], [1.306, 0.767, 5.798], [0.179, 10.134, 6.093], [6.376, 5.837, 11.353], [0.671, 2.4, 7.771], [6.0, 4.484, 12.258], [3.73, 6.478, 6.622], [7.495, 7.1, 5.595], [4.776, 0.919, 9.78], [7.357, 3.101, 6.236], [10.428, 1.978, 20.685], [2.916, 0.29, 18.822], [7.597, 7.241, 24.242], [1.455, 3.778, 20.501], [10.472, 7.28, 19.131], [8.745, 1.992, 24.67], [1.508, 3.17, 16.026], [9.071, 3.743, 22.857], [8.346, 0.327, 19.153], [0.018, 9.025, 21.034], [3.494, 5.488, 24.668], [1.097, 3.739, 22.664], [1.058, 8.991, 24.623], [1.495, 0.077, 20.443], [4.01, 2.036, 19.221], [8.746, 8.99, 24.67], [6.677, 3.785, 20.584], [6.345, 3.744, 22.658], [4.32, 9.206, 19.08], [3.353, 2.164, 15.227], [1.43, 7.115, 20.548], [7.597, 3.742, 24.244], [3.5, 8.995, 24.666], [6.304, 8.993, 24.611], [4.936, 8.994, 23.137], [7.782, 2.064, 20.811], [10.188, 8.992, 23.148], [3.499, 1.992, 24.666], [2.418, 6.453, 18.675], [3.816, 3.742, 22.849], [7.814, 8.987, 20.801], [5.476, 3.817, 18.92], [2.612, 5.462, 20.886], [3.821, 7.242, 22.857], [9.76, 10.454, 15.655], [4.936, 1.994, 23.137], [7.6, 0.24, 24.243], [1.055, 1.993, 24.625], [10.188, 1.993, 23.149], [2.35, 3.74, 24.247], [6.731, 0.285, 20.626], [3.848, 4.104, 14.631], [9.069, 7.245, 22.852], [6.3, 5.493, 24.614], [2.35, 7.242, 24.248], [6.347, 7.24, 22.656], [1.099, 7.245, 22.663], [5.297, 5.43, 21.012], [3.82, 0.244, 22.85], [0.389, 10.155, 18.773], [2.595, 8.814, 20.397], [2.354, 0.241, 24.249], [3.081, 8.516, 17.407], [6.656, 7.271, 20.593], [8.148, 3.698, 18.951], [9.832, 2.026, 17.488], [5.211, 2.124, 20.979], [1.052, 5.496, 24.615], [5.169, 7.297, 19.262], [8.742, 5.494, 24.667], [4.933, 5.491, 23.139], [4.109, 5.4, 19.32], [6.304, 1.995, 24.611], [5.286, 9.124, 20.975], [10.488, 5.478, 20.974], [9.287, 5.576, 19.167], [7.807, 5.538, 20.65], [9.072, 0.242, 22.858], [1.098, 0.241, 22.668], [6.347, 0.241, 22.657], [9.297, 8.942, 19.389], [10.184, 5.495, 23.143], [6.816, 9.962, 14.943], [9.647, 5.729, 16.999], [2.842, 1.726, 13.324], [6.459, 4.637, 15.636], [1.712, 7.145, 14.216], [4.069, 9.786, 13.452], [6.482, 7.4, 17.208], [8.782, 0.441, 13.177], [6.091, 3.305, 17.048], [0.201, 1.769, 15.854], [8.594, 9.579, 14.491], [7.902, 7.325, 18.82], [5.682, 9.203, 17.37], [8.858, 2.852, 11.892], [5.797, 0.304, 16.302], [1.356, 7.793, 12.308], [4.354, 2.085, 17.107], [0.253, 4.1, 18.875], [2.899, 3.757, 18.98], [5.606, 4.0, 14.136], [1.753, 0.715, 15.877], [2.443, 1.925, 20.663], [5.43, 0.44, 19.126], [1.031, 5.761, 11.658], [1.785, 9.956, 17.334], [9.906, 2.45, 14.294], [3.247, 8.133, 14.263], [6.962, 1.556, 16.95], [1.738, 5.516, 13.518], [1.008, 4.789, 17.04], [9.15, 2.084, 19.257], [4.502, 6.146, 17.257], [5.574, 2.225, 14.588]]}, "structure_after_r2SCAN": {"cell_angstrom": [10.5, 10.5, 30.0], "elements": "O O O O Si O Si O O O O O Si O O Si Si Si O Si Si O O O Si O Si O O Si O O O Si O O O O O Si Si O O Si O O O O O Si Si O O O O O O Si Si O Si O O O Si Si O O Si O O Si O O Hf Hf O O O O O O O O O Hf Hf O Hf O Hf Hf Hf Hf O O Hf O Hf O O O O O O O O Hf Hf O Hf Hf Hf O O O Hf O O O O O O Hf O Hf O O O O O O Hf Hf O O O Hf O O O O Hf Hf O O O O Nb Mg Mg O Mg Nb Nb O O O Nb O O O O Nb O O O Mg Mg O O O O Mg Nb O O", "tags": "101100001101111010111001000011101101111100010001011101000000111001010010112112121122211212111222212212111212222211222221211211111212212111122212111111111111111111111111111111111", "positions_angstrom": [[5.274, 6.659, 10.432], [8.443, 6.073, 7.871], [9.893, 6.239, 11.909], [8.957, 8.532, 13.09], [9.724, 2.888, 8.352], [2.887, 0.908, 8.057], [4.263, 3.494, 7.024], [10.034, 6.24, 5.861], [2.677, 2.114, 10.517], [0.811, 9.224, 10.151], [4.219, 4.968, 6.358], [7.57, 3.814, 9.52], [3.602, 1.777, 9.236], [9.148, 6.304, 14.398], [8.363, 8.327, 15.88], [7.697, 0.242, 5.882], [2.288, 1.498, 11.925], [8.454, 5.959, 6.238], [6.928, 1.615, 10.983], [9.811, 2.202, 12.74], [3.578, 7.643, 17.036], [3.634, 6.554, 8.219], [2.22, 6.694, 6.055], [2.448, 10.362, 11.882], [1.938, 1.7, 6.97], [7.77, 4.581, 5.647], [6.352, 8.117, 6.141], [4.83, 7.526, 5.997], [7.209, 6.76, 12.557], [5.929, 0.334, 10.762], [7.862, 6.122, 10.252], [3.028, 2.708, 6.268], [8.926, 8.803, 9.033], [8.528, 5.138, 9.178], [8.655, 2.882, 7.165], [9.224, 1.881, 9.545], [4.332, 0.762, 15.474], [2.417, 6.959, 16.163], [0.785, 2.005, 12.164], [8.065, 2.571, 10.461], [7.491, 9.409, 8.525], [9.236, 10.458, 5.438], [0.541, 7.594, 7.956], [2.106, 8.974, 11.07], [6.641, 9.567, 5.409], [3.904, 3.24, 8.617], [10.012, 4.357, 8.987], [6.746, 9.742, 9.9], [6.643, 8.289, 7.724], [3.719, 6.777, 9.85], [8.832, 6.88, 12.867], [5.37, 10.314, 12.127], [7.672, 0.173, 7.516], [3.319, 8.368, 10.217], [0.144, 10.117, 7.723], [0.609, 8.67, 5.554], [5.844, 3.1, 6.853], [0.024, 8.908, 8.804], [0.727, 7.261, 6.355], [7.322, 1.73, 5.33], [9.576, 7.27, 15.607], [0.252, 8.332, 15.071], [2.703, 5.851, 10.625], [1.306, 0.767, 5.798], [0.179, 10.134, 6.093], [6.557, 6.068, 11.205], [0.671, 2.4, 7.771], [6.115, 4.616, 11.863], [3.73, 6.478, 6.622], [7.495, 7.1, 5.595], [4.834, 0.914, 9.718], [7.357, 3.101, 6.236], [11.253, 2.837, 20.582], [3.697, 1.108, 18.575], [8.446, 8.124, 24.009], [2.249, 4.618, 20.289], [11.263, 8.153, 18.902], [9.594, 2.875, 24.437], [1.808, 3.584, 15.827], [9.92, 4.626, 22.624], [9.157, 1.245, 19.014], [0.823, 9.916, 20.797], [4.344, 6.371, 24.434], [1.946, 4.622, 22.431], [1.907, 9.874, 24.389], [2.277, 0.929, 20.181], [4.755, 2.862, 18.967], [9.595, 9.873, 24.437], [7.418, 4.665, 20.341], [7.195, 4.627, 22.424], [5.08, 10.042, 18.866], [3.502, 2.671, 15.078], [2.218, 7.975, 20.319], [8.446, 4.625, 24.01], [4.35, 9.878, 24.433], [7.154, 9.876, 24.378], [5.786, 9.877, 22.904], [8.586, 2.973, 20.632], [11.038, 9.875, 22.915], [4.349, 2.875, 24.433], [3.148, 7.261, 18.586], [4.666, 4.625, 22.616], [8.621, 9.874, 20.594], [6.209, 4.656, 18.643], [3.417, 6.302, 20.729], [4.67, 8.125, 22.624], [9.834, 10.983, 15.684], [5.785, 2.877, 22.903], [8.449, 1.123, 24.01], [1.905, 2.876, 24.392], [11.037, 2.876, 22.916], [3.199, 4.623, 24.014], [7.555, 1.165, 20.383], [4.123, 4.409, 14.235], [9.918, 8.128, 22.618], [7.149, 6.376, 24.381], [3.199, 8.125, 24.014], [7.196, 8.123, 22.422], [1.948, 8.128, 22.43], [6.086, 6.316, 20.768], [4.669, 1.128, 22.617], [1.19, 11.049, 18.504], [3.388, 9.67, 20.198], [3.204, 1.124, 24.015], [3.743, 9.228, 17.265], [7.465, 8.167, 20.332], [8.872, 4.621, 18.812], [10.179, 2.856, 17.286], [6.016, 3.037, 20.748], [1.902, 6.379, 24.382], [6.001, 8.104, 18.914], [9.592, 6.378, 24.433], [5.783, 6.374, 22.906], [4.847, 6.234, 19.122], [7.153, 2.878, 24.377], [6.104, 9.926, 20.726], [11.307, 6.336, 20.732], [10.02, 6.484, 19.011], [8.589, 6.43, 20.494], [9.922, 1.125, 22.624], [1.948, 1.124, 22.434], [7.197, 1.124, 22.424], [10.094, 9.847, 19.154], [11.033, 6.378, 22.909], [7.14, 10.444, 14.633], [10.127, 6.381, 16.866], [3.203, 1.862, 13.208], [6.763, 4.98, 15.066], [1.933, 7.661, 14.192], [4.125, 10.351, 13.516], [6.707, 8.18, 16.938], [9.239, 0.708, 13.04], [6.529, 4.066, 16.739], [0.318, 2.164, 15.688], [8.891, 9.897, 14.36], [8.75, 8.212, 18.673], [6.241, 10.09, 17.115], [8.835, 3.088, 11.829], [6.238, 1.103, 15.872], [1.621, 8.003, 12.285], [4.812, 2.926, 16.835], [0.901, 4.747, 18.712], [3.646, 4.608, 18.789], [5.87, 4.184, 13.714], [1.874, 1.149, 15.481], [3.254, 2.757, 20.42], [6.18, 1.291, 18.962], [1.276, 5.95, 11.836], [2.711, 10.803, 17.006], [9.978, 2.933, 14.199], [3.459, 8.654, 14.302], [7.384, 2.311, 16.577], [1.816, 5.915, 13.808], [1.384, 5.3, 16.637], [9.952, 3.073, 19.15], [5.033, 6.889, 16.976], [5.889, 2.397, 14.264]]}, "run_times": ["melt and quench of 2 cells with the learned potential PET-MAD, 64 runs (177 atoms): 2,523 to 6,088 s each on 4 vCPUs (AMD EPYC, Intel Xeon).", "r²SCAN relaxation, 128 runs (177 atoms): 108 to 919 s each on 16 vCPUs (AMD EPYC, Intel Xeon).", "HSE06 single point, 4 runs (177 atoms): 481 to 632 s each on 16 vCPUs (AMD EPYC)."]}